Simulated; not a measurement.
{"formula": "La6AuGe2", "space_group": "Immm", "property": "magnetic ground state among collinear orders", "method": {"name": "r²SCAN", "program": "dft", "known_error": "On metals with no moment on V to Ni or in an f shell in our tests, it told rightly whether a magnet has a net moment or is an antiferromagnet in 4 of 7, gave moments to 7 of 18 that have no magnetic order, and made weak magnets' moments several times too large. Its competing phases and elements may have used any of our builds. Put on one zero, their energies agreed within 0.13 meV per atom in nine of ten, but about one magnetic run in fifty ended in another state."}, "notes": ["The moments are spins alone, and a site's is that within a sphere whose radius is about 0.4 of its atom's shortest bond.", "A label such as La1 counts that element's sites, in the structure's order.", "The values with spin–orbit coupling rest on a further run, with no atom moved and the spins started along c. All the others leave it out."], "caution": "Some of these results are doubtful; see the notes after them.", "structure": {"cell": {"a": 10.154, "b": 10.504, "c": 10.484}, "sites": [["La", "8l", 0, 0.1899, 0.2603], ["La", "8m", 0.2997, 0, 0.3361], ["La", "8n", 0.2607, 0.1665, 0], ["Au", "2a", 0, 0, 0], ["Au", "2c", 0.5, 0.5, 0], ["Ge", "4g", 0, 0.3383, 0], ["Ge", "4j", 0.5, 0, 0.1196]], "relaxed_in": "r²SCAN", "starting_structure": "a calculated one from the Alexandria database"}, "values": {"magnetic_order": "ferromagnetic", "kind_of_order_is_decided_in_this_method": false, "net_moment_μB_per_formula_unit": 0.28, "magnetisation_T": 0.012, "site_moments_μB": {"La1": 0.05, "Au2": 0.05}, "spin_polarisation_at_fermi_level_percent": -14, "with_spin_orbit": {"net_spin_moment_μB_per_formula_unit": 0.35}, "without_it_on_the_same_k_points": {"net_spin_moment_μB_per_formula_unit": 0.54}}, "ground_state": {"method": "r²SCAN", "program": "dft", "energy_above_hull_meV_per_atom": 90}, "notes_on_the_results": {"notes": ["The polarisation is averaged over about 0.1 eV, and is negative since it favours the minority spin.", "The magnetic order is undecided, since a rougher run with opposed spins, which are slight within the atomic spheres, ended near or below parallel spins and wasn't followed up. The values are for the lowest of the other states. DFT often gives a metal weak moments that the real one lacks, so this one's may not be real.", "No state is clearly lower than this one, of those found from eight collinear starts. One rougher run, whose opposed spins are slight within the atomic spheres, ended 1.4 meV per magnetic atom below parallel spins, and isn't counted among the other states. The atoms that count as magnetic here are 1/3 of the La and half of the Au.", "Its states at the Fermi level have no value with spin–orbit coupling, since the ground state and the further runs with it and without it don't all have the same net moment, which may or may not be the coupling's doing."]}}